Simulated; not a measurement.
{"formula": "BaMg2In2", "space_group": "P4/nmm", "property": "plasma frequency and Fermi velocity", "method": {"name": "r²SCAN", "program": "The DFT code and BoltzTraP2 26.3.1", "known_error": "In our tests on 28 metals, its plasma frequencies missed the measured ones by 13% in the median and were mostly too high, most of all in the magnets Fe and FeSn, at 1.7 and 2.6 times the measured."}, "notes": ["BoltzTraP2 interpolated the bands from 3150 irreducible k-points. The sums over the Fermi surface are at 300 K, without spin–orbit coupling. The plasma frequency is Drude's, unscreened. All electrons are taken to have one mean free path λ, which isn't calculated. Correlations that make electrons heavier are left out."], "caution": "The crystal's structure or ground state is in some doubt; see the notes after the results.", "values": {"plasma_frequency_eV": 4.45, "rms_fermi_velocity_1e5_m_per_s": 6.41, "resistivity_times_mean_free_path_1e-16_ohm_m2": 16.7, "lowest_plasma_frequency_eV": 3.77, "highest_plasma_frequency_eV": 4.75, "resistivity_times_mean_free_path_along_best_axis_1e-16_ohm_m2": 14.8, "resistivity_times_mean_free_path_along_worst_axis_1e-16_ohm_m2": 22.6}, "structure": {"origin_choice": 2, "cell": {"a": 4.905, "c": 12.411}, "sites": [["Ba", "2c", 0.25, 0.25, 0.2497], ["Mg", "2a", 0.75, 0.25, 0], ["Mg", "2c", 0.25, 0.25, 0.6344], ["In", "2b", 0.75, 0.25, 0.5], ["In", "2c", 0.25, 0.25, 0.8671]], "relaxed_in": "r²SCAN", "starting_structure": "a calculated one from the Alexandria database"}, "ground_state": {"method": "r²SCAN", "program": "dft", "energy_above_hull_meV_per_atom": 44, "magnetic_order": "none"}, "notes_on_the_results": {"notes": ["The plasma frequency is 4.75 eV in the ab plane and 3.77 along c, with a root mean square of 4.45. On their own k-mesh, these sums have 0.55 states per eV and atom at the Fermi level.", "The resistivity times λ is 14.8 × 10⁻¹⁶ Ω m² in the ab plane and 22.6 along c, with a harmonic mean of 16.7.", "The remaining notes are on the crystal's structure and ground state.", "The crystal lies 44 meV per atom above another structure of this formula, one from the Materials Project in space group I4/mmm."]}, "run_times": {"this_property": ["r²SCAN single point with band energies (10 atoms, 144 k-points, bands at 40 k-points): 23 s on 4 vCPUs (Intel Xeon).", "r²SCAN single point with band energies, 11 runs (10 atoms, 144 k-points): from 7 s (bands at 84 k-points) to 59 s (bands at 1,575 k-points) on 16 vCPUs, summing to 4.4 min.", "BoltzTraP2, band interpolation and Boltzmann transport, 6 runs (10 atoms, 6 bands): from 5 s (84 irreducible k-points) to 75 s (3,150 irreducible k-points) on 4 vCPUs (Intel Xeon), summing to 1.9 min.", "Together these used 79 vCPU-minutes."]}}